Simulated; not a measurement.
{"formula": "Mg48Si34O85(OH)62", "space_group": "Pm", "property": "a calculation that gave no result", "of": "relaxed structure and ground state", "method": {"name": "BEEF-vdW", "program": "VASP 6.6.1", "in_general": "The crystal is relaxed with density functional theory in VASP, a plane-wave PAW code, using BEEF-vdW, a nonlocal van der Waals functional that was trained on molecules, solids and surfaces, with spin. DFT starts from a learned potential's guess (PET-MAD or PET-OMat) where that lies near the starting structure, and from the starting structure too where the guess goes far. A few collinear magnetic orders are tried wherever a moment survives, and the relaxation keeps the starting symmetry unless such an order lowers it. All this is at 0 K, for perfectly ordered crystals, without zero-point energy, spin–orbit coupling or a Hubbard U. VASP gives the energies, forces and stresses, and our own optimiser moves the atoms and the cell, with the stress corrected for the finite cutoff."}, "notes": ["Its times may leave out other runs that it had begun."], "structure": {"relaxed_in": null, "starting_structure": "a measured one from the Crystallography Open Database", "before_relaxation": {"space_group": "Pm", "cell": {"a": 7.263, "b": 9.251, "c": 43.505, "beta": 91.32}, "sites": [["Mg", "1a", 0, 0, 0], ["Mg", "1a", 0.0065, 0, 0.2498], ["Mg", "1a", 0.0219, 0, 0.1245], ["Mg", "1a", 0.8448, 0, 0.6256], ["Mg", "1a", 0.8573, 0, 0.5014], ["Mg", "1a", 0.8692, 0, 0.7502], ["Mg", "1a", 0.9219, 0, 0.3759], ["Mg", "1a", 0.9344, 0, 0.8756], ["Mg", "1b", 0.0139, 0.5, 0.0623], ["Mg", "1b", 0.0186, 0.5, 0.1872], ["Mg", "1b", 0.8453, 0.5, 0.5637], ["Mg", "1b", 0.8519, 0.5, 0.6878], ["Mg", "1b", 0.8815, 0.5, 0.4389], ["Mg", "1b", 0.8974, 0.5, 0.813], ["Mg", "1b", 0.9692, 0.5, 0.3127], ["Mg", "1b", 0.9721, 0.5, 0.9379], ["Mg", "2c", 0.0014, 0.3338, 0.2498], ["Mg", "2c", 0.0011, 0.3336, 0.9999], ["Mg", "2c", 0.014, 0.1661, 0.0622], ["Mg", "2c", 0.0161, 0.1661, 0.1872], ["Mg", "2c", 0.0194, 0.3332, 0.1244], ["Mg", "2c", 0.8447, 0.3335, 0.6253], ["Mg", "2c", 0.8459, 0.1667, 0.5635], ["Mg", "2c", 0.8517, 0.1667, 0.6877], ["Mg", "2c", 0.8559, 0.3336, 0.5012], ["Mg", "2c", 0.8681, 0.3334, 0.75], ["Mg", "2c", 0.8794, 0.1657, 0.4388], ["Mg", "2c", 0.8963, 0.166, 0.8128], ["Mg", "2c", 0.921, 0.3336, 0.376], ["Mg", "2c", 0.9345, 0.3334, 0.8757], ["Mg", "2c", 0.9686, 0.1669, 0.3129], ["Mg", "2c", 0.9715, 0.1661, 0.9382], ["H", "1a", 0.1405, 0, 0.5445], ["H", "1a", 0.1405, 0, 0.6676], ["H", "1a", 0.1755, 0, 0.4204], ["H", "1a", 0.1815, 0, 0.7905], ["H", "1a", 0.2265, 0, 0.9153], ["H", "1a", 0.2555, 0, 0.2949], ["H", "1a", 0.2765, 0, 0.0413], ["H", "1a", 0.2845, 0, 0.1673], ["H", "1a", 0.5725, 0, 0.5842], ["H", "1a", 0.5845, 0, 0.7096], ["H", "1a", 0.5985, 0, 0.4579], ["H", "1a", 0.6355, 0, 0.8355], ["H", "1a", 0.6605, 0, 0.3304], ["H", "1a", 0.6875, 0, 0.9601], ["H", "1a", 0.7175, 0, 0.206], ["H", "1a", 0.7265, 0, 0.0832], ["H", "1b", 0.1325, 0.5, 0.6066], ["H", "1b", 0.1525, 0.5, 0.4822], ["H", "1b", 0.1535, 0.5, 0.729], ["H", "1b", 0.2105, 0.5, 0.8528], ["H", "1b", 0.2135, 0.5, 0.3575], ["H", "1b", 0.2605, 0.5, 0.9781], ["H", "1b", 0.2765, 0.5, 0.2302], ["H", "1b", 0.2845, 0.5, 0.1045], ["H", "1b", 0.5745, 0.5, 0.6464], ["H", "1b", 0.5785, 0.5, 0.521], ["H", "1b", 0.6095, 0.5, 0.7728], ["H", "1b", 0.6285, 0.5, 0.3937], ["H", "1b", 0.6535, 0.5, 0.8976], ["H", "1b", 0.6925, 0.5, 0.2674], ["H", "1b", 0.7105, 0.5, 0.0217], ["H", "1b", 0.7255, 0.5, 0.145], ["H", "2c", 0.2295, 0.3324, 0.9156], ["H", "2c", 0.2495, 0.3331, 0.295], ["H", "2c", 0.2625, 0.1679, 0.9787], ["H", "2c", 0.2785, 0.333, 0.0418], ["H", "2c", 0.2795, 0.1669, 0.2303], ["H", "2c", 0.2815, 0.333, 0.1671], ["H", "2c", 0.2845, 0.1688, 0.1042], ["H", "2c", 0.5745, 0.1671, 0.5208], ["H", "2c", 0.5755, 0.3332, 0.5842], ["H", "2c", 0.5765, 0.1661, 0.6468], ["H", "2c", 0.5835, 0.3339, 0.7097], ["H", "2c", 0.5995, 0.332, 0.4584], ["H", "2c", 0.6035, 0.1664, 0.7729], ["H", "2c", 0.6245, 0.167, 0.3941], ["H", "2c", 0.6355, 0.3321, 0.8356], ["Si", "2c", 0.2237, 0.1664, 0.6068], ["Si", "2c", 0.2259, 0.3341, 0.5465], ["Si", "2c", 0.2276, 0.334, 0.6672], ["Si", "2c", 0.2363, 0.1654, 0.487], ["Si", "2c", 0.2411, 0.1661, 0.7277], ["Si", "2c", 0.2642, 0.3342, 0.4275], ["Si", "2c", 0.2656, 0.3336, 0.7876], ["Si", "2c", 0.3015, 0.1654, 0.8468], ["Si", "2c", 0.3011, 0.1663, 0.3674], ["Si", "2c", 0.5653, 0.1646, 0.9033], ["Si", "2c", 0.5739, 0.3353, 0.3224], ["Si", "2c", 0.605, 0.3339, 0.9627], ["Si", "2c", 0.6117, 0.1656, 0.2631], ["Si", "2c", 0.624, 0.1663, 0.0222], ["Si", "2c", 0.6313, 0.3332, 0.2032], ["Si", "2c", 0.6352, 0.3326, 0.0825], ["Si", "2c", 0.6374, 0.1655, 0.1428], ["O", "1a", 0.0028, 0, 0.5445], ["O", "1a", 0.0045, 0, 0.6676], ["O", "1a", 0.0376, 0, 0.4204], ["O", "1a", 0.0417, 0, 0.7905], ["O", "1a", 0.0889, 0, 0.9153], ["O", "1a", 0.116, 0, 0.2949], ["O", "1a", 0.1405, 0, 0.0413], ["O", "1a", 0.1491, 0, 0.1673], ["O", "1a", 0.3033, 0, 0.6045], ["O", "1a", 0.3166, 0, 0.4851], ["O", "1a", 0.3227, 0, 0.7249], ["O", "1a", 0.3697, 0, 0.8394], ["O", "1a", 0.3748, 0, 0.3688], ["O", "1a", 0.4905, 0, 0.9124], ["O", "1a", 0.5205, 0, 0.2613], ["O", "1a", 0.5505, 0, 0.1436], ["O", "1a", 0.5535, 0, 0.0225], ["O", "1a", 0.7071, 0, 0.5842], ["O", "1a", 0.7215, 0, 0.7096], ["O", "1a", 0.7366, 0, 0.4579], ["O", "1a", 0.7726, 0, 0.8355], ["O", "1a", 0.7987, 0, 0.3304], ["O", "1a", 0.8263, 0, 0.9601], ["O", "1a", 0.856, 0, 0.206], ["O", "1a", 0.8641, 0, 0.0832], ["O", "1b", 0.0136, 0.5, 0.4822], ["O", "1b", 0.0164, 0.5, 0.729], ["O", "1b", 0.0731, 0.5, 0.8528], ["O", "1b", 0.0749, 0.5, 0.3575], ["O", "1b", 0.1242, 0.5, 0.9781], ["O", "1b", 0.1383, 0.5, 0.2302], ["O", "1b", 0.1491, 0.5, 0.1045], ["O", "1b", 0.3058, 0.5, 0.5451], ["O", "1b", 0.3102, 0.5, 0.6655], ["O", "1b", 0.3417, 0.5, 0.7827], ["O", "1b", 0.3438, 0.5, 0.4268], ["O", "1b", 0.4635, 0.5, 0.3174], ["O", "1b", 0.5265, 0.5, 0.9648], ["O", "1b", 0.5485, 0.5, 0.2056], ["O", "1b", 0.5545, 0.5, 0.0827], ["O", "1b", 0.711, 0.5, 0.6464], ["O", "1b", 0.716, 0.5, 0.521], ["O", "1b", 0.7479, 0.5, 0.7728], ["O", "1b", 0.7666, 0.5, 0.3937], ["O", "1b", 0.7926, 0.5, 0.8976], ["O", "1b", 0.8311, 0.5, 0.2674], ["O", "1b", 0.8494, 0.5, 0.0217], ["O", "1b", 0.863, 0.5, 0.145], ["O", "1b", 0.9961, 0.5, 0.6066], ["O", "2c", 0.003, 0.166, 0.6064], ["O", "2c", 0.0105, 0.3344, 0.5449], ["O", "2c", 0.014, 0.3332, 0.6681], ["O", "2c", 0.0183, 0.1665, 0.4834], ["O", "2c", 0.0206, 0.1664, 0.7293], ["O", "2c", 0.0428, 0.3328, 0.4215], ["O", "2c", 0.0468, 0.3329, 0.791], ["O", "2c", 0.0773, 0.1677, 0.3579], ["O", "2c", 0.0812, 0.168, 0.8536], ["O", "2c", 0.0902, 0.3324, 0.9156], ["O", "2c", 0.1121, 0.3331, 0.295], ["O", "2c", 0.1232, 0.1679, 0.9787], ["O", "2c", 0.1378, 0.1669, 0.2303], ["O", "2c", 0.1419, 0.333, 0.0418], ["O", "2c", 0.1466, 0.333, 0.1671], ["O", "2c", 0.1499, 0.1688, 0.1042], ["O", "2c", 0.307, 0.2624, 0.5773], ["O", "2c", 0.3106, 0.2381, 0.638], ["O", "2c", 0.3122, 0.2409, 0.5179], ["O", "2c", 0.3208, 0.2614, 0.6985], ["O", "2c", 0.3246, 0.2598, 0.4596], ["O", "2c", 0.3348, 0.233, 0.7588], ["O", "2c", 0.3638, 0.2664, 0.8179], ["O", "2c", 0.3855, 0.2453, 0.4027], ["O", "2c", 0.4425, 0.2237, 0.8748], ["O", "2c", 0.4725, 0.2343, 0.3458], ["O", "2c", 0.5034, 0.2647, 0.9323], ["O", "2c", 0.5158, 0.262, 0.2889], ["O", "2c", 0.5359, 0.247, 0.9923], ["O", "2c", 0.5441, 0.2375, 0.2306], ["O", "2c", 0.5508, 0.2533, 0.0511], ["O", "2c", 0.5533, 0.2586, 0.1709], ["O", "2c", 0.5568, 0.244, 0.1112], ["O", "2c", 0.7079, 0.3332, 0.5842], ["O", "2c", 0.7115, 0.1661, 0.6468], ["O", "2c", 0.7136, 0.1671, 0.5208], ["O", "2c", 0.7211, 0.3339, 0.7097], ["O", "2c", 0.7383, 0.332, 0.4584], ["O", "2c", 0.7434, 0.1664, 0.7729], ["O", "2c", 0.7616, 0.167, 0.3941], ["O", "2c", 0.7718, 0.3321, 0.8356], ["O", "2c", 0.7912, 0.1664, 0.8978], ["O", "2c", 0.7923, 0.3322, 0.3305], ["O", "2c", 0.825, 0.3338, 0.9604], ["O", "2c", 0.8309, 0.1652, 0.2679], ["O", "2c", 0.8511, 0.167, 0.0217], ["O", "2c", 0.8588, 0.333, 0.206], ["O", "2c", 0.8642, 0.1667, 0.1446], ["O", "2c", 0.8661, 0.3326, 0.0832]]}}, "notes_on_the_results": {"notes": ["It was stopped before it finished."]}, "run_times": {"this_calculation": ["The learned potential PET-MAD, first guess at the structure, which DFT may not use (291 atoms): 5.5 min on 4 vCPUs (AMD EPYC).", "VASP, BEEF-vdW single point, 2 runs (291 atoms, 6 k-points, spin-polarised, light settings): 6.3 to 6.4 h each on 32 vCPUs.", "The learned potential PET-OMat, finite-difference Hessian to precondition DFT's relaxation, 2 runs (291 atoms): 15 to 16 min each on 4 vCPUs (AMD EPYC).", "VASP, BEEF-vdW relaxation, unfinished, 2 runs (291 atoms): 5.0 h (6 k-points) and 10 h (4 k-points) on 32 vCPUs.", "Together these used 889 vCPU-hours."]}}